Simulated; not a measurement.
{"formula": "ScB2", "space_group": "P6/mmm", "property": "the elastic constants, and the bulk, shear and Young's moduli, in a hybrid", "method": {"name": "small strains in a hybrid, starting from the crystal as relaxed in B3LYP", "program": "dft", "run_in": "B3LYP", "as_run": ["The DFT code strained the relaxed crystal in B3LYP. Its stresses are corrected for a coarse k-mesh by runs of r²SCAN. r²SCAN has next to no gap there, so that correction is rough. With unscreened exchange a metal's shear constants may be further off."], "in_general": "The crystal is strained slightly along each independent direction, in the hybrid that relaxed it and its own magnetic order. Each cell's atoms are relaxed on a coarse k-mesh, and r²SCAN's change of stress on a fine one corrects for that, except in a magnetic or correlated insulator, or where a strain nearly closes r²SCAN's gap. The moduli are Hill's means at 0 K. The DFT code relaxes the crystal and each strained cell's atoms, and gives the stresses. Our own scripts combine them and fit the constants."}, "caution": "Some of these results are doubtful; see the notes after them.", "values": {"bulk_modulus_in_GPa": 193, "shear_modulus_in_GPa": 197, "Young's_modulus_in_GPa": 441}, "structure": {"cell": {"a": 3.143, "c": 3.549}, "sites": [["Sc", "1a", 0, 0, 0], ["B", "2d", "1/3", "2/3", 0.5]], "relaxed_in": "B3LYP", "starting_structure": "a measured one from the Crystallography Open Database"}, "notes_on_the_results": {"notes": ["The DFT code strained the relaxed crystal in B3LYP. Its stresses are corrected for a coarse k-mesh by runs of r²SCAN. r²SCAN has next to no gap there, so that correction is rough. With unscreened exchange a metal's shear constants may be further off.", "Elastic constants in GPa (atoms relaxed under strains of about 2%, x along a and y in the plane of a and b): C₁₁ = 503, C₁₂ = 55.2, C₁₃ = 58.6, C₃₃ = 399, C₄₄ = 178.", "A polycrystal, by Hill's mean: bulk modulus 193 GPa, shear modulus 197 GPa, Young's modulus 441 GPa, Poisson's ratio 0.12.", "With 1,210 k-points on the coarse mesh in place of 900, the bulk and shear moduli are 193 and 198 GPa, and single strains' stiffnesses move by up to 2%.", "Held at the hybrid's lattice and not its own, and with its atoms relaxed, r²SCAN gives a bulk modulus of 191 GPa and a shear modulus of 200 GPa."], "on_the_method": {"caveats": ["With 1,210 k-points on the coarse mesh in place of 900, the bulk and shear moduli are 193 and 198 GPa, and single strains' stiffnesses move by up to 2%."]}}, "run_times": {"this_calculation": ["r²SCAN relaxation in a fixed cell for the elastic constants, 5 runs (3 atoms, 11,109 k-points): from 3 s (1 step) to 28 s (3 steps) on 16 vCPUs (AMD EPYC), summing to 61 s.", "B3LYP relaxation in a fixed cell for the elastic constants, 4 runs (3 atoms, 900 k-points): from 17 s (1 step) to 2.4 min (3 steps) on 16 vCPUs, summing to 5.1 min.", "r²SCAN single point for the elastic constants, 10 runs (3 atoms): from 2 s (900 k-points) to 7 s (11,109 k-points) on 4 vCPUs, summing to 35 s.", "r²SCAN single point for the elastic constants, 2 runs (3 atoms, 11,109 k-points): 5 to 6 s each on 16 vCPUs (AMD EPYC).", "B3LYP single point for the elastic constants, 4 runs (3 atoms, 1,210 k-points): 16 s to 1.7 min each on 16 vCPUs, summing to 3.5 min.", "Together these used 2.6 vCPU-hours."]}}